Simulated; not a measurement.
{"fragment": "HF", "formula": "HF", "face": "tetragonal MoSi₂(110)", "about": "Part of a network of reactions for the thermal atomic layer deposition of MoSi2 on itself. The slab was cut from the crystal at rev-vdW-DF2's lattice (a = 3.215, c = 7.867 Å), and is 6.8 Å thick, with its lowest 50% of atoms held and Mo and Si outermost. In rev-vdW-DF2 its surface energy is 8% above that of the lowest face that was tried, (112), at chemical potentials midway between those of the film's equilibria with its two neighbouring solids. In rev-vdW-DF2's tests of this slab with Cl, CO and an adatom, a finer k-mesh than the energies' moved an energy of adsorption by up to 0.005 eV (0.2%), a wider cell (where the site was the same) by 0.007 eV (0.3%), and more held layers by 0.04 eV (2.1%), where the percentages are of those energies' mean size. The film is taken to be this form of the crystal, though it may grow in another, or be amorphous.", "method": "Plane-wave PAW DFT. rev-vdW-DF2 made the structures and vibrations, from starts that learned potentials proposed, and r²SCAN+rVV10, optB88-vdW and RPBE are single points on those structures. optB88-vdW is close kin to rev-vdW-DF2, so their agreement shows little, and RPBE has no dispersion, so it binds large fragments too weakly. A star marks what is adsorbed. Each fragment is alone in its cell on a clean face, where a film that grows is crowded and rough. Energies are electronic, with no zero-point energy unless they say so. The slab is Mo28Si56, with its lowest 42 atoms held, in a cell of 1.25 nm² by 22.5 Å, with a dipole correction. Its k-mesh is 2×2 shifted for structures and 3×3 for energies, which are extrapolated from a Gaussian smearing of 0.2 eV. Each energy had a search for lower electronic states. rev-vdW-DF2's also tested for a magnet, and the other methods have spin only where it found one. Free molecules and solids were relaxed in rev-vdW-DF2 too, in cells and meshes of their own, and each method has one cutoff for them and the slab. Atoms count as bonded within 1.22 times the sum of their covalent radii plus 0.1 Å, and hollows of different stacking aren't told apart. Wavenumbers are with the slab held still, so by the reduced mass the stretch of a bond to one of its atoms is too low, by up to about half where that atom is much the lighter.", "search": "The learned potential PET-MAD relaxed 32 starts, which were made by docking it at random sites. It then tried 16 changes to the lowest. Another learned potential relaxed 48 more starts. DFT relaxed 3 of the proposed structures.", "known_errors": ["Against 9 binding energies of H, O and small molecules on Ru, Rh and Ir, derived from measurements, the mean absolute error was 0.33 eV (29% of the mean size) in rev-vdW-DF2, 0.49 (43%) in r²SCAN+rVV10, 0.33 (29%) in optB88-vdW and 0.29 (25%) in RPBE. In rev-vdW-DF2, all of them were too strong. RPBE's error is mostly that of NH₃ and two alkanes, which it binds too weakly or not at all. In rev-vdW-DF2, 7 differences between them of over 0.2 eV (0.61 on average) were 25% off, and 100% had the right sign. So rev-vdW-DF2 missed our pass mark (0.2 eV and 25%, with differences under 50% off and 85% right in sign). Trends between faces are barely tested. No measured case had a halogen, a precursor or a large ligand, or was on Mo or a compound.", "A random 75 early fragments were searched again, about three times as hard and from another seed. In rev-vdW-DF2 that found a state over 0.1 eV lower (3% of a mean formation energy) in 6 of them, by at most 0.8 eV. The larger ones among them had had about 50 to 65 starts on PET-MAD, where later ones have 112."], "adsorption_energy_eV": {"reaction": "HF(g) → HF*", "rev-vdW-DF2": -0.36, "r²SCAN+rVV10": -0.46, "optB88-vdW": -0.37, "RPBE": -0.08, "range": "0.38 eV, 120% of their mean size (0.10 eV without RPBE)", "signs": "agree"}, "desorption": {"about": "Whole, by detailed balance with an ideal gas, assuming that every collision sticks with no barrier, on 15 sites a nm². It may react sooner. The adsorbate's atoms vibrate harmonically on a rigid slab, with imaginary modes and those under 50 cm⁻¹ raised to that, which understates the entropy of what is loosely bound.", "°C": [200, 300, 400], "rev-vdW-DF2_zero_point_change_on_adsorbing_eV": 0.03, "free_energy_of_adsorption_at_10_Pa_eV": {"rev-vdW-DF2": [0.63, 0.83, 1.03], "r²SCAN+rVV10": [0.54, 0.74, 0.94], "optB88-vdW": [0.62, 0.82, 1.02], "RPBE": [0.91, 1.11, 1.31]}, "log10_rate_constant_per_s": {"rev-vdW-DF2": [11.0, 11.5, 11.9], "r²SCAN+rVV10": [10.0, 10.7, 11.2], "optB88-vdW": [10.9, 11.5, 11.8], "RPBE": [13.9, 14.0, 14.0], "range": [3.9, 3.3, 2.8], "range_without_RPBE": [1.0, 0.8, 0.7]}}, "in_rev-vdW-DF2": {"bonded": "F to 1 Mo", "bonds_to_the_slab_Å": {"F1–Mo(s)": [2.49]}, "own_bonds_Å": {"F1–H2": 0.96}, "bader_charge_e": -0.07, "bader_charges_e": {"F1": -0.73, "H2": 0.67}, "work_function_eV": {"clean": 4.45, "with_it": 4.43}, "d_band_centre_of_the_bonded_atoms_when_clean_eV": -0.11, "largest_move_of_a_slab_atom_Å": 0.03, "wavenumbers_cm-1": "82 92 160 282 443 3448", "structure_Å": "F1 0.00 0.00 2.39; H2 -0.19 -0.92 2.22; Mo(s) 0.05 0.29 -0.08"}, "run_times": ["a search for a fragment's poses with the learned potential PET-MAD (86 atoms): 188 s on 16 vCPUs (AMD EPYC).", "relaxations with a learned potential, and not DFT (86 atoms): 6 s on one shared H100.", "rev-vdW-DF2 relaxation of a slab, 4 runs (84 to 86 atoms): 23 to 252 s each on 16 vCPUs (AMD EPYC, Intel Xeon).", "rev-vdW-DF2 single point on a slab, with a search for lower electronic states, 3 runs (84 to 86 atoms): 35 to 324 s each on 16 vCPUs (AMD EPYC, Intel Xeon).", "r²SCAN+rVV10 single point on a slab, with a search for lower electronic states, 2 runs (84 to 86 atoms): 112 to 251 s each on 16 vCPUs (AMD EPYC, Intel Xeon).", "optB88-vdW single point on a slab, with a search for lower electronic states, 2 runs (84 to 86 atoms): 63 to 67 s each on 16 vCPUs (Intel Xeon).", "RPBE single point on a slab, with a search for lower electronic states, 2 runs (84 to 86 atoms): 101 to 115 s each on 16 vCPUs (Intel Xeon).", "rev-vdW-DF2 force constants of an adsorbate by finite differences in the DFT code (86 atoms): 357 s on 16 vCPUs (Intel Xeon)."]}